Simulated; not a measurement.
{"guest": "Ru", "face": "Rh(211)", "about": "Ru in place of Rh, from the face inwards. That bears on whether it gathers at the face of a growing film of Rh, or is buried in it. The face was cut from the crystal with a = 3.81 Å. It has (111) terraces three atoms wide, between (100) steps. In r²SCAN+rVV10 a thinner clean slab has a lower magnetic state, which isn't used.", "method": "Plane-wave PAW DFT in VASP 6.6.1, with its usual datasets at 450 eV. rev-vdW-DF2 made the structures, from the proposals of the learned potential PET-MAD. RPBE, BEEF-vdW and r²SCAN+rVV10 are single points on those, with all lengths scaled to each one's own lattice. The face is an ideal one, in a small cell with no other defect, and energies are electronic unless they say otherwise. The slab is Rh56, 10.0 Å thick with its lowest 16 atoms held, in a cell of 0.71 nm² by 23.6 Å. Its k-mesh is 3×3 for structures and 4×4 shifted for energies, which are extrapolated from a Gaussian smearing of 0.2 eV, and have a dipole correction. The slab's runs have no spin, and each state was tested for a magnet from one start in rev-vdW-DF2. Against rev-vdW-DF2's, lengths are +1.2% in RPBE, +1.2% in BEEF-vdW, -0.3% in r²SCAN+rVV10. The guest is counted from solid Ru, and the atom that it replaces from solid Rh.", "search": "One Rh atom was replaced in each of 4 of its planes. At each site, PET-MAD relaxed 32 starts up to 1.5 Å off the site, and DFT the lowest one or two that stayed within 2.4 Å of it and left the other atoms on theirs. Any structure in which whole planes of the film had slid was set aside, even if lower, since these values are for the unfaulted film. The guest may be lower between the atoms, on top of the face, or where a neighbour has filled the site, none of which is sought here, and nor is any barrier.", "known_errors": ["Our check against measurements, mostly quoted ones, had only lone atoms in pure metals, with no halogen and only two on a lattice site. It added the interstitials' zero-point energies. For the deepest H's energy against the enthalpy of solution in the bulk, in 14 cases (H), rev-vdW-DF2 was off by a mean 0.11 eV (24% of their mean size), and by 21% in the changes between them, which met our mark. The first figure is 42% in RPBE, 52% in BEEF-vdW and 23% in r²SCAN+rVV10. For the face's state against the deepest, beside the enthalpy of segregation, in 15 cases (C, S, Si and H), rev-vdW-DF2 was off by a mean 0.29 eV (23% of their mean size), and by 56% in the changes between them, which missed our mark. The first figure is 25% in RPBE, 25% in BEEF-vdW and 30% in r²SCAN+rVV10. Those on a lattice site were off by 0.70 eV (50%) and 0.75 eV (79%), against measurements that we had marked beforehand as weak.", "In random samples, the differences between a case's states and tops moved by a mean 0.01 eV (1% of their mean size) and at most 0.10 eV, in 174 cases, with two more k-points each way in rev-vdW-DF2. Lone atoms' formation energies then moved by a mean 0.01 eV (1% of their mean size) and at most 0.14 eV, in 171 cases. The Bader charges' grid wasn't tested.", "Our DFT code, a second code with its own datasets, differed on the energies between states and tops by a mean 0.02 eV (1% of their mean size) and at most 0.14 eV, in 122 cases, and in r²SCAN+rVV10 by a mean 0.02 eV (1% of their mean size) and at most 0.15 eV, in 122 cases. It didn't repeat the formation energies.", "On lattice sites, a larger slab moved those differences in rev-vdW-DF2 by a mean 0.11 eV (13% of their mean size) and at most 0.53 eV, in 18 cases, and the formation energies by a mean 0.09 eV (5% of their mean size) and at most 0.59 eV, in 20 cases.", "Between the atoms, a larger slab moved those differences in rev-vdW-DF2 by a mean 0.08 eV (4% of their mean size) and at most 0.37 eV, in 9 cases, and the formation energies by a mean 0.05 eV (4% of their mean size) and at most 0.20 eV, in 9 cases.", "With three times the starts, on the same potential, 1 of 119 states and 1 of 15 tops were new or over 0.05 eV lower."], "sites": [{"site_under_the_outermost_atoms_Å": 0.0, "the_guest_lies": "in the site", "formation_energy_eV": {"rev-vdW-DF2": 0.51, "RPBE": 0.54, "BEEF-vdW": 0.55, "r²SCAN+rVV10": 0.54, "range": "0.04 eV, 7% of their mean size", "signs": "agree"}, "energy_over_that_at_4.5_Å_eV": {"rev-vdW-DF2": 0.47, "RPBE": 0.48, "BEEF-vdW": 0.49, "r²SCAN+rVV10": 0.48, "range": "0.02 eV, 4% of their mean size", "signs": "agree"}, "in_rev-vdW-DF2": {"move_off_the_site_Å": 0.05, "height_over_the_clean_face's_outermost_atoms_Å": -0.05, "nearest_neighbours_Å": {"Rh": [2.56, 2.56, 2.59, 2.59, 2.59, 2.67, 2.67]}, "bader_charge_e": 0.14, "largest_move_of_a_film_atom_Å": 0.05, "it_and_its_neighbours_Å": "Ru 0.00 0.00 -0.05; Rh -0.80 -1.08 -2.23; Rh 0.90 1.00 -2.23; Rh 1.74 -1.42 -1.35; Rh -2.49 0.32 -0.71; Rh -0.81 2.38 -0.71; Rh -1.67 -2.08 0.01; Rh 1.70 2.05 0.01"}}, {"site_under_the_outermost_atoms_Å": 0.7, "the_guest_lies": "in the site", "formation_energy_eV": {"rev-vdW-DF2": 0.23, "RPBE": 0.24, "BEEF-vdW": 0.26, "r²SCAN+rVV10": 0.24, "range": "0.03 eV, 12% of their mean size", "signs": "agree"}, "energy_over_that_at_4.5_Å_eV": {"rev-vdW-DF2": 0.19, "RPBE": 0.19, "BEEF-vdW": 0.21, "r²SCAN+rVV10": 0.18, "range": "0.03 eV, 16% of their mean size", "signs": "agree"}, "in_rev-vdW-DF2": {"move_off_the_site_Å": 0.07, "height_over_the_clean_face's_outermost_atoms_Å": -0.78, "nearest_neighbours_Å": {"Rh": [2.59, 2.59, 2.61, 2.61, 2.62, 2.64, 2.64, 2.68, 2.68]}, "bader_charge_e": 0.2, "largest_move_of_a_film_atom_Å": 0.03, "it_and_its_neighbours_Å": "Ru 0.00 0.00 -0.78; Rh 0.82 1.07 -3.00; Rh -0.88 -1.01 -3.00; Rh 0.78 -2.36 0.00; Rh 2.47 -0.29 0.00; Rh 1.69 -1.38 -2.23; Rh -0.86 2.43 -1.37; Rh -2.55 0.36 -1.37; Rh 1.67 2.10 -0.71; Rh -1.72 -2.05 -0.71"}}, {"site_under_the_outermost_atoms_Å": 2.2, "the_guest_lies": "in the site", "formation_energy_eV": {"rev-vdW-DF2": 0.0, "RPBE": 0.01, "BEEF-vdW": 0.02, "r²SCAN+rVV10": 0.01, "range": "0.02 eV, of values near zero", "signs": "too near zero to tell"}, "energy_over_that_at_4.5_Å_eV": {"rev-vdW-DF2": -0.04, "RPBE": -0.04, "BEEF-vdW": -0.03, "r²SCAN+rVV10": -0.05, "range": "0.02 eV, of values near zero", "signs": "too near zero to tell"}, "in_rev-vdW-DF2": {"move_off_the_site_Å": 0.03, "height_over_the_clean_face's_outermost_atoms_Å": -2.21, "nearest_neighbours_Å": {"Rh": [2.58, 2.58, 2.66, 2.66, 2.68, 2.68, 2.69, 2.69, 2.7, 2.7, 2.7, 2.7]}, "bader_charge_e": 0.26, "largest_move_of_a_film_atom_Å": 0.02, "it_and_its_neighbours_Å": "Ru 0.00 0.00 -2.21; Rh 0.80 1.07 0.00; Rh -0.89 -1.00 0.00; Rh -1.71 1.39 -0.72; Rh 1.68 -1.37 -3.74; Rh 1.70 2.06 -2.24; Rh -1.68 -2.08 -2.24; Rh 0.84 1.04 -4.54; Rh -0.85 -1.03 -4.54; Rh 2.55 -0.35 -1.41; Rh 0.86 -2.43 -1.41; Rh -0.86 2.43 -3.00; Rh -2.56 0.36 -3.00"}}, {"site_under_the_outermost_atoms_Å": 4.5, "the_guest_lies": "in the site", "formation_energy_eV": {"rev-vdW-DF2": 0.04, "RPBE": 0.05, "BEEF-vdW": 0.06, "r²SCAN+rVV10": 0.06, "range": "0.02 eV, of values near zero", "signs": "agree"}, "in_rev-vdW-DF2": {"move_off_the_site_Å": 0.01, "height_over_the_clean_face's_outermost_atoms_Å": -4.54, "nearest_neighbours_Å": {"Rh": [2.66, 2.66, 2.67, 2.67, 2.67, 2.67, 2.68, 2.68, 2.68, 2.68, 2.68, 2.68]}, "bader_charge_e": 0.21, "largest_move_of_a_film_atom_Å": 0.02, "it_and_its_neighbours_Å": "Ru 0.00 0.00 -4.54; Rh -0.83 -1.05 -2.24; Rh 0.86 1.02 -2.24; Rh -0.84 2.42 -5.31; Rh -2.53 0.34 -5.31; Rh -0.83 -1.05 -6.86; Rh 0.86 1.02 -6.86; Rh 1.70 -1.39 -6.07; Rh -1.70 1.39 -3.01; Rh 1.70 2.07 -4.54; Rh -1.69 -2.08 -4.54; Rh 2.54 -0.35 -3.76; Rh 0.85 -2.42 -3.76"}}], "run_times": ["rev-vdW-DF2 single points on a crystal at several volumes in VASP, 2 runs (1 to 2 atoms): 361 to 370 s each on 16 vCPUs (AMD EPYC).", "RPBE single points on a crystal at several volumes in VASP, 2 runs (1 to 2 atoms): 28 to 45 s each on 16 vCPUs (AMD EPYC, Intel Xeon).", "BEEF-vdW single points on a crystal at several volumes in VASP, 2 runs (1 to 2 atoms): 242 to 384 s each on 16 vCPUs (AMD EPYC, Intel Xeon).", "r²SCAN+rVV10 single points on a crystal at several volumes in VASP, 2 runs (1 to 2 atoms): 82 to 132 s each on 16 vCPUs (AMD EPYC).", "a search with the learned potential PET-MAD, 5 runs (56 atoms): 26 to 77 s each on 16 vCPUs (AMD EPYC, Intel Xeon).", "rev-vdW-DF2 relaxation of a slab in VASP, with the learned potential PET-MAD choosing the steps, 6 runs (56 atoms): 801 to 2,349 s each on 16 vCPUs (AMD EPYC, Intel Xeon).", "rev-vdW-DF2 single point on a slab in VASP, with Bader's charges by critic2, 5 runs (56 atoms): 820 to 1,569 s each on 16 vCPUs (AMD EPYC, Intel Xeon).", "RPBE, BEEF-vdW and r²SCAN+rVV10 single points on a slab in VASP, 5 runs (56 atoms): 3,005 to 5,555 s each on 16 vCPUs (AMD EPYC).", "rev-vdW-DF2 test for spin in VASP, 5 runs (56 atoms): 4,342 to 13,690 s each on 16 vCPUs (AMD EPYC, Intel Xeon)."]}